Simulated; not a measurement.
{"conductor": "Rh (fcc)", "boundary": "Σ33 (225)[1-10] symmetric tilt boundary", "disorientation_deg": 59.0, "series": ["The resistance of grain boundaries in Rh (fcc): symmetric tilt about [1-10]", "The resistance of the Σ33 (225)[1-10] symmetric tilt boundary in cubic conductors"], "method": "Landauer transmission at zero bias between two semi-infinite perfect crystals, from plane-wave PAW DFT in our DFT code, in r²SCAN, PBEsol and LAK (the meta-GGA of Lebeda, Aschebrock and Kümmel), all on one structure. The junction's potential comes from a slab of 146 atoms, with about 15 Å or more of each crystal, k-points that span 38 Å or more, a Gaussian smearing of 0.1 eV and no search for lower electronic states. The program then solved that slab again with Fermi–Dirac occupations at 300 K, on k-points that it chose for an error of 1% in the resistance (60 inequivalent ones in r²SCAN, where the table of runs counts the first run's). Each crystal's potential comes from a bulk run of its own. The plane waves fade out smoothly around 450 eV in r²SCAN, 360 eV in PBEsol and 570 eV in LAK. The conductance per area, G, is averaged over the electrons' energies at 300 K, with the atoms at rest, and is summed over 263 inequivalent k-points in r²SCAN, which the program refined. With G₁ and G₂ the perfect crystals' ballistic conductances, the specific resistance is 1/G − (1/G₁ + 1/G₂)/2, a formula that takes the arriving electrons' directions to be randomised. 1 fΩ m² is 10⁻¹⁵ Ω m².", "structure_found_by": "The clean boundary is flat, ordered and at 0 K. 2,915 trials on interatomic potentials, ranked by the learned potential PET-MAD, proposed its forms. r²SCAN relaxed the best in a periodic bicrystal, whose boundaries are about 12 Å apart, and this is the lowest that ended soundly, or the simplest that ties with it. It was then set between two perfect crystals at r²SCAN's lattice, which were held at the offset of that bicrystal's grains, and r²SCAN relaxed the 19 Å between them again, in a slab with about 7 Å or more of each.", "tests": "On 15 ordered grain boundaries in 11 conductors, 25 Å of each crystal in the slab changed the resistance by at most 0.5%. Relaxing a region about 10 Å thicker around each of those boundaries changed its resistance by at most 2%. As a second code, SIESTA with TBtrans repeated 200 of our smaller ordered boundaries in PBEsol, on the same structures and by the same formula. Of those, 95 had a guest, and 183 were drawn at random. It gave no result on 2 more. Our DFT code's whole resistance differed from SIESTA's by a median 1.3%, and by at most 20%.", "lab_check": "This method missed its lab check. As a share of what measured polycrystals show for each boundary crossed, which is itself uncertain by up to twofold, the median resistance of clean coincidence boundaries was about 90% in Al, 20% in Cu and 20% in Ni. Against less certain measurements it was about 50% in Au and 80% in Mo. Aluminium's coherent twin resisted 9 times as much as in its one measurement, in each of two programs. Earlier studies by this method missed too, as real boundaries in bulk metals resisted more than the calculated ones.", "doubts": ["Some of these results are doubtful; see the notes after them."], "results": {"r²SCAN": {"specific_resistance_fOhm_m2": 0.39, "conductance_per_fOhm_m2": 1.225, "perfect_crystal's_ballistic_conductance_per_fOhm_m2": 2.35, "percent_of_channels_reflected": 47.8, "program's_estimate_of_the_k_sum's_error_in_the_conductance_percent": 0.9}, "PBEsol": {"specific_resistance_fOhm_m2": 0.402, "conductance_per_fOhm_m2": 1.203, "perfect_crystal's_ballistic_conductance_per_fOhm_m2": 2.33, "percent_of_channels_reflected": 48.4, "program's_estimate_of_the_k_sum's_error_in_the_conductance_percent": 0.9}, "LAK": {"specific_resistance_fOhm_m2": 0.374, "conductance_per_fOhm_m2": 1.254, "perfect_crystal's_ballistic_conductance_per_fOhm_m2": 2.36, "percent_of_channels_reflected": 47.0, "program's_estimate_of_the_k_sum's_error_in_the_conductance_percent": 0.9}}, "range_across_methods_as_percent_of_their_mean": 7.2, "resistivity_that_one_such_boundary_across_a_line_every_10_nm_would_add_uOhm_cm": {"r²SCAN": 3.9, "PBEsol": 4.02, "LAK": 3.74}, "copper_calculated_likewise": {"boundary": "Σ33 (225)[1-10] symmetric tilt boundary", "specific_resistance_fOhm_m2": {"r²SCAN": 0.0874, "PBEsol": 0.0869, "LAK": 0.0902}, "this_boundary's_over_that": {"r²SCAN": 4.5, "PBEsol": 4.6, "LAK": 4.1}}, "the_boundary": {"about": "In r²SCAN, for the clean boundary in the periodic bicrystal. A bond joins atoms within 3.24 Å. An atom is disturbed if its neighbours lie, as a root mean square, over a tenth of the shortest bond from their places in either grain.", "lattice_constants_A": [3.801, 3.801, 3.801], "energy_J_m2": 1.071, "excess_volume_A3_per_A2": 0.22, "repeat's_area_A2": 41.5, "the_boundary's_plane_is": "a glide plane", "disturbed_atoms_per_nm2": 33.7, "net_bonds_missing_per_nm2": 24.1, "shortest_distances_A": {"bicrystal": {"Rh–Rh": 2.43}, "bulk": {"Rh–Rh": 2.69}}}, "its_electrons": {"method": "r²SCAN", "percent_reflected_at_0.15_eV_below_the_Fermi_level_at_it_and_0.15_eV_above": [49, 48, 46], "least_and_most_Bader_charge_e": {"between_the_crystals": {"Rh": [-0.02, 0.03]}, "in_the_lower_crystal": {"Rh": 0.0}}}, "structure": {"repeat_in_the_plane_A": [[2.6874, 0.0, 0.0], [0.0, 15.4382, 0.0]], "lower_crystal": {"fills_the_heights_below_A": 3.085, "vectors_A": [[-2.6874, 0.0, 0.0], [0.0, -15.4382, 0.0], [1.3437, 4.4443, 0.3308]], "atoms_A": [["Rh", 1.344, 3.86, 6.228]]}, "atoms_between_A": [["Rh", 0.0, 10.173, 3.25], ["Rh", 1.344, 14.618, 3.597], ["Rh", 0.0, 3.621, 3.916], ["Rh", 1.344, 8.068, 4.233], ["Rh", 0.0, 12.524, 4.586], ["Rh", 1.344, 1.518, 4.911], ["Rh", 0.0, 5.958, 5.228], ["Rh", 1.344, 10.413, 5.554], ["Rh", 0.0, 14.864, 5.924], ["Rh", 1.344, 3.848, 6.231], ["Rh", 0.0, 8.299, 6.532], ["Rh", 1.344, 12.761, 6.911], ["Rh", 0.0, 1.751, 7.244], ["Rh", 1.344, 6.19, 7.532], ["Rh", 0.0, 10.65, 7.844], ["Rh", 1.344, 15.086, 8.272], ["Rh", 0.0, 4.091, 8.54], ["Rh", 1.344, 8.541, 8.819], ["Rh", 0.0, 12.997, 9.227], ["Rh", 1.344, 1.99, 9.568], ["Rh", 0.0, 6.452, 9.831], ["Rh", 1.344, 10.857, 10.153], ["Rh", 0.0, 15.32, 10.602], ["Rh", 1.344, 4.405, 10.87], ["Rh", 0.0, 8.763, 11.075], ["Rh", 0.0, 12.42, 11.78], ["Rh", 0.0, 2.344, 11.786], ["Rh", 1.344, 6.779, 12.195], ["Rh", 1.344, 14.498, 12.715], ["Rh", 0.0, 10.063, 13.124], ["Rh", 0.0, 4.701, 13.13], ["Rh", 0.0, 1.044, 13.836], ["Rh", 1.344, 12.124, 14.04], ["Rh", 0.0, 7.601, 14.309], ["Rh", 1.344, 3.138, 14.757], ["Rh", 0.0, 14.171, 15.08], ["Rh", 1.344, 9.709, 15.343], ["Rh", 0.0, 5.278, 15.684], ["Rh", 1.344, 0.822, 16.091], ["Rh", 0.0, 11.81, 16.37], ["Rh", 1.344, 7.366, 16.639], ["Rh", 0.0, 2.931, 17.066], ["Rh", 1.344, 13.909, 17.379], ["Rh", 0.0, 9.47, 17.666], ["Rh", 1.344, 5.042, 18.0], ["Rh", 0.0, 0.58, 18.378], ["Rh", 1.344, 11.567, 18.679], ["Rh", 0.0, 7.145, 18.986], ["Rh", 1.344, 2.693, 19.356], ["Rh", 0.0, 13.677, 19.682], ["Rh", 1.344, 9.237, 20.0], ["Rh", 0.0, 4.805, 20.324], ["Rh", 1.344, 0.349, 20.678], ["Rh", 0.0, 11.34, 20.994], ["Rh", 1.344, 6.899, 21.313], ["Rh", 0.0, 2.454, 21.661]], "upper_crystal": {"fills_the_heights_above_A": 21.826, "vectors_A": [[2.6874, 0.0, 0.0], [0.0, 15.4382, 0.0], [-1.3437, -4.4443, 0.3308]], "atoms_A": [["Rh", 1.344, 11.579, 18.683]]}}, "notes_on_the_results": {"doubts": ["Few or none of the search's random starts led straight to this form, so a lower one may well exist."]}, "run_times": ["r²SCAN relaxation between two leads, in our DFT code (98 atoms): 16 s on one H200.", "r²SCAN transmission in our DFT code (146 atoms): 200 s on one H200.", "PBEsol transmission in our DFT code (146 atoms): 161 s on one H200.", "LAK transmission in our DFT code (146 atoms): 257 s on one H200."]}